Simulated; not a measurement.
{"formula": "U3Pt3Sn4", "space_group": "I-43d", "property": "band gap", "method": {"name": "HSE06, without phonons or spin–orbit coupling", "program": "dft", "known_error": "In our tests HSE06 closed several narrow gaps, of up to 0.3 eV, and an optical one of 0.75 eV. A zero can also be false where the real crystal has a lower symmetry."}, "notes": ["The remaining notes are on the crystal's structure and ground state.", "A partly filled 5f shell has several states in r²SCAN, and a calculation can end in one that is up to 0.1 eV per atom above the lowest, with another gap and another ranking of the magnetic orders. In our tests, r²SCAN's volumes for metals with moments on uranium ran from 4% too small to 7% too large.", "DFT can miss strong correlation in the 5f bands of uranium, so the real states at the Fermi level may be quite different.", "r²SCAN can give a metal moments that are too large, or that the real one lacks, and can choose the wrong order."], "caution": "The crystal's structure or ground state is in some doubt; see the notes after the results.", "structure": {"cell": {"a": 9.802}, "sites": [["U", "12a", 0.375, 0, 0.25], ["Pt", "12b", 0.875, 0, 0.25], ["Sn", "16c", 0.0848, 0.0848, 0.0848]], "relaxed_in": "r²SCAN", "starting_structure": "a calculated one from the Materials Project"}, "values": {"band_gap_eV": 0.0}, "ground_state": {"method": "r²SCAN", "program": "dft", "energy_above_hull_meV_per_atom": 16, "band_gap_eV": 0.0, "band_gap_with_spin_orbit_eV": 0.0, "magnetic_order": "antiferromagnetic"}, "notes_on_the_results": {"notes": ["The remaining notes are on the crystal's structure and ground state.", "The ground state's moments on uranium are the spins alone, without the orbital moments that spin–orbit coupling brings. The real moments on uranium, and their order, may be quite different, and in many such metals they vanish.", "A distortion to a lower symmetry strains the crystal by up to 0.2% and shifts atoms by up to 0.02 Å, which is averaged out in the structure that is given."]}, "run_times": {"this_property": ["HSE06 single point with band energies (20 atoms, 32 k-points, bands at 6 k-points, spin-polarised): 76 min on 32 vCPUs (AMD EPYC).", "PBEsol+U single point, with its SCF unconverged (20 atoms, 8 k-points, spin-polarised): 6.0 min on 16 vCPUs (AMD EPYC).", "PBEsol+U single point, 2 runs (20 atoms, 8 k-points, spin-polarised): 4.7 to 13 min each on 16 vCPUs (AMD EPYC).", "PBEsol+U single point (20 atoms, 8 k-points, spin-polarised): 2.1 min on 4 vCPUs (AMD EPYC).", "PBEsol+U search for the lowest filling of the orbitals (20 atoms, 8 k-points, spin-polarised, light settings): 14 min on 4 vCPUs (AMD EPYC).", "HSE06 single point with band energies, with its SCF unconverged, 6 runs (20 atoms, 32 k-points, bands at 8 k-points, spin-polarised): 7.8 to 15 min each on 32 vCPUs (AMD EPYC), summing to 64 min.", "Together these used 82 vCPU-hours."]}}